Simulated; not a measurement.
{"formula": "ZnMn2F6", "space_group": "Pnnm", "property": "magnetic ordering temperature, exchange couplings and magnons", "method": {"name": "r²SCAN+U (U = 1.7 eV on Mn) fit to collinear orders' energies, with a classical Monte Carlo", "program": "The DFT code and UppASD 6.0.2", "known_error": "On oxides and fluorides with a U it was mostly too low, and came within a quarter of the measured ordering temperature for 7 of 9 in our first test but only 1 of 11 in a second, where it gave 0.1 to 2 times the measured one, and it was far too high for a ferromagnetic iodide."}, "notes": ["These values belong to the calculated collinear order, which may well not be the real one, and another order would have others.", "The couplings are from the energies of collinear orders, with the relaxed crystal held. 21 runs were made, in cells of up to 36 atoms. The k-meshes have 24 to 36 points.", "The model leaves out anisotropy, which can hold a collinear order against a small gain.", "The Curie–Weiss temperature is much rougher than an ordering temperature, and can have the wrong sign where couplings compete.", "A coupling's neighbours are the number of such pairs that an atom of its first site has, on average.", "With the same couplings, quantum spins S would have mean-field and Curie–Weiss temperatures (S + 1)/S times as large as these classical ones.", "With a U the couplings and magnons may still be too strong. Classical spins order too low, which can hide that in the temperature.", "The remaining notes are on the crystal's structure and ground state.", "In our tests on five chlorides and bromides, the gap in r²SCAN with a U was up to 1.5 eV too narrow. We have tested no fluoride, whose gap may be several eV too narrow.", "r²SCAN+U can choose the wrong magnetic order, or give one to a crystal that really has none."], "structure": {"cell": {"a": 4.919, "b": 5.455, "c": 8.947}, "sites": [["Zn", "2a", 0, 0, 0], ["Mn", "4f", 0, 0.5, 0.1884], ["F", "4g", 0.1936, 0.3219, 0], ["F", "8h", 0.2237, 0.8377, 0.1657]], "relaxed_in": "r²SCAN+U (U = 1.7 eV on Mn)", "starting_structure": "a calculated one from the Alexandria database"}, "values": {"neel_temperature_K": 16, "mean_field_temperature_K": 38, "curie_weiss_temperature_K": -36, "model_keeps_the_order": false, "magnon_bandwidth_meV": null, "mean_spins_with_what_they_induce_μB": {"Mn": 5.0}, "chief_couplings": [{"pair": "Mn–Mn", "distance_Å": 3.37, "neighbours": 1, "spins": "opposed", "J_meV": 0.46}, {"pair": "Mn–Mn", "distance_Å": 3.83, "neighbours": 4, "spins": "opposed", "J_meV": -2.43}, {"pair": "Mn–Mn", "distance_Å": 4.92, "neighbours": 2, "spins": "parallel", "J_meV": 0.0}, {"pair": "Mn–Mn", "distance_Å": 5.46, "neighbours": 2, "spins": "parallel", "J_meV": 0.04}, {"pair": "Mn–Mn", "distance_Å": 5.58, "neighbours": 1, "spins": "opposed", "J_meV": -0.05}, {"pair": "Mn–Mn", "distance_Å": 5.79, "neighbours": 4, "spins": "parallel", "J_meV": 0.03}, {"pair": "Mn–Mn", "distance_Å": 5.79, "neighbours": 4, "spins": "parallel", "J_meV": 0.02}, {"pair": "Mn–Mn", "distance_Å": 5.96, "neighbours": 2, "spins": "opposed", "J_meV": 0.0}, {"pair": "Mn–Mn", "distance_Å": 6.41, "neighbours": 2, "spins": "opposed", "J_meV": -0.09}, {"pair": "Mn–Mn", "distance_Å": 7.35, "neighbours": 2, "spins": "parallel", "J_meV": -0.01}, {"pair": "Mn–Mn", "distance_Å": 7.44, "neighbours": 2, "spins": "opposed", "J_meV": 0.0}]}, "ground_state": {"method": "r²SCAN+U", "program": "dft", "energy_above_hull_meV_per_atom": 32, "magnetic_order": "antiferromagnetic"}, "notes_on_the_results": {"notes": ["They are fitted to E = −Σ J e·e over pairs of unit vectors, so a positive J favours parallel spins. There are 11 couplings, out to 7.4 Å, which take in those of longer bonds. The fit has no separate term for one bond within that reach, at 7.35 Å, so its coupling is either missing or taken in by others. The fit misses the energies by 0.00 meV per spin, where those energies span 9.9 meV per spin.", "All of one atom's couplings add up to: Mn +9.75 meV. In such a sum each counts as positive where it favours this order. In the model, parallel spins lie 9.5 meV per spin above this order, with the structure held.", "Cooling periodic samples in UppASD finds nothing that counts as another order, but minimising the model's energy in our own scripts finds a coplanar state, such as a spiral, 0.01 meV per spin below this order. That gain is 0.1% of that state's energy. In that state the Mn–Mn pairs at 3.37 Å that are opposed in this order have a mean cosine of +0.39, and the Mn–Mn pairs at 5.79 Å that are parallel in this order have a mean cosine of −0.37.", "In a classical Monte Carlo (UppASD) a sample that wasn't shaped for the lower state orders at 16 K, against 38 K in mean field. That state isn't the collinear order that was calculated, but is nearly level with it and has no net moment either, so those temperatures are taken for the crystal's. In one direction its order has next to no stiffness, since its layers or chains are hardly coupled or since couplings cancel, and a lone layer or chain of such spins never quite orders. So the Monte Carlo's figure is only an estimate: the temperature at which the order spreads across the finite sample that was simulated, or across one of its layers. Whether and where the real crystal orders would depend on its anisotropy and on quantum fluctuations, which are left out.", "The remaining notes are on the crystal's structure and ground state.", "Another structure of this formula, one from Alexandria in space group P4_2/mnm, lies 29 meV per atom below the crystal."]}, "run_times": {"this_property": ["r²SCAN+U single point, 4 runs (18 atoms, 36 k-points, spin-polarised): 15 to 21 s each on 4 vCPUs (AMD EPYC), summing to 74 s.", "r²SCAN+U single point, 17 runs (36 atoms, spin-polarised): from 9 s to 23 s (both of those: 24 k-points) on 16 vCPUs, summing to 3.6 min.", "UppASD, classical Heisenberg Monte Carlo temperature scan with the model's ground state and spin waves (4 spins and 52 couplings per cell, supercells of some thousands of spins): 41 s on 16 vCPUs (AMD EPYC).", "Together these used 74 vCPU-minutes."]}}